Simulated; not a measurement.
{"series": "on α-cristobalite SiO₂(101) with 4.9 single silanols per nm²: first MgCp₂ binds at O–H and loses Cp as CpH; then H₂O replaces the grafted group's Cp with OH, releasing CpH; and in this step ZrL₄ binds at the grafted group's O–H and loses L as HL", "what_changes": "the ligand L", "about": "These values are gathered from the members' own records, and the series may have further members that aren't given here. A pair of members is compared in the methods that have both. The methods disagree on it if two put it in opposite orders, each by more than any stated margin, and it's otherwise too close to tell if one is within that margin. Signs are counted likewise. A percentage is null where the mean size is within the margin. Agreement between methods doesn't show that they're right.", "quantities": [{"quantity": "the largest rise on the whole way from the reactants to the products, any desorption included, in eV", "methods_and_checks": ["Plane-wave PAW DFT on slabs in VASP 6.6.1, with no zero-point terms. A learned potential proposed the structures, r²SCAN+rVV10 converged them, and any other method is a single point on those. This sort of step missed our check against measurements. Against 4 measured apparent activation energies, of silanes with silica's OH and of water with Al–CH₃, with zero-point terms added, r²SCAN+rVV10 was off by 0.27 eV on average (31% of their mean size), and too low in 2. On the same structures the error was 0.26 eV (30%) in HSE06-D3(BJ), 0.28 eV (33%) in rev-vdW-DF2, 0.48 eV (56%) in RPBE. Of 5 differences over 0.3 eV between those cases, r²SCAN+rVV10 had the right sign in 3, and was off by 0.45 eV (55%) on average. One reference was measured in supercritical CO₂, and one is our slope through two measured rates. No barrier of a metal precursor, or on a nitride, was checked. As a rough test of energies, one molecule's ligand exchanges in r²SCAN+rVV10 released this share of a whole cycle's measured heat, which includes the film's condensation: 72% for Al₂O₃. These checks, and any counts of repeated searches, are from calculations in our DFT code, another code. On our DFT code's structures for 81 cases, VASP's barriers and energies differed from that code's by a mean 0.016 eV in r²SCAN+rVV10 (1.4% of their mean size), by 0.009 eV or less in HSE06-D3(BJ) and RPBE (under 1%), and by 0.031 eV in rev-vdW-DF2 (3%). In the 38 quickest of 64 cases that were repeated whole, r²SCAN+rVV10's values differed by a median 0.013 eV (1%). But three of those searches ended with another path or site, and had values up to fourfold, or 1.5 eV, apart. RPBE has no dispersion term, so can put a state that dispersion binds, as it does a large adsorbed molecule, far too high. The methods' agreement is therefore also counted without it."], "agreement": {"margin": 0.03, "all methods but RPBE": {"on_each_pair's_order": {"agree": 1, "disagree": 0}}, "all methods": {"on_each_pair's_order": {"agree": 1, "disagree": 0}}, "HSE06-D3(BJ) against r²SCAN+rVV10": {"on_each_pair's_order": {"agree": 1, "disagree": 0}, "mean_difference": -0.04, "mean_absolute_difference_as_percent_of_the_mean_size": 2.4}, "rev-vdW-DF2 against r²SCAN+rVV10": {"on_each_pair's_order": {"agree": 1, "disagree": 0}, "mean_difference": -0.14, "mean_absolute_difference_as_percent_of_the_mean_size": 8.6}, "RPBE against r²SCAN+rVV10": {"on_each_pair's_order": {"agree": 1, "disagree": 0}, "mean_difference": -0.96, "mean_absolute_difference_as_percent_of_the_mean_size": 58.7}}}, {"quantity": "the adsorption energy, in eV"}, {"quantity": "the reaction energy, in eV"}]}